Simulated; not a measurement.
{"formula": "Sr2Ni(SeO3)2Cl2", "space_group": "P2_1/c", "property": "Raman spectrum", "method": {"name": "harmonic modes at Γ, from force constants by displacements in r²SCAN+U", "program": "The DFT code, with our own scripts for the modes and their symmetries", "known_error": "In our tests on 11 magnets with a gap, ten of them with a U, half of 62 measured Raman lines were met within 1.2%, and nine in ten within 3.8%."}, "notes": ["Only a few kinds of bond are examined in naming a mode's motion, so it may also stretch others.", "At third order the DFT code takes a magnet only in a GGA without a U, whose gap is usually far too narrow, and the response may then be several times too large.", "Scattering by magnons is left out.", "The remaining notes are on the crystal's structure and ground state.", "In our tests on oxides of divalent Mn or Ni, the gap in r²SCAN with a U was mostly too narrow, by up to 1.8 eV.", "r²SCAN+U can choose the wrong magnetic order, or give one to a crystal that really has none."], "structure": {"cell": {"a": 5.351, "b": 6.466, "c": 13.082, "beta": 111.37}, "sites": [["Sr", "4e", 0.2832, 0.2013, 0.7667], ["Ni", "2a", 0, 0, 0], ["Se", "4e", 0.4212, 0.74, 0.927], ["Cl", "4e", 0.0622, 0.6773, 0.1041], ["O", "4e", 0.1244, 0.6249, 0.3797], ["O", "4e", 0.3835, 0.0778, 0.1056], ["O", "4e", 0.3812, 0.5722, 0.8246]], "relaxed_in": "r²SCAN+U (U = 2.4 eV on Ni)", "starting_structure": "a calculated one from the Materials Project"}, "values": {"lines_allowed_by_symmetry": 36, "strongest_line_cm-1": null, "strongest_line_percent_of_area": null, "strongest_line_efficiency_1e-9_per_cm_per_sr": null, "total_efficiency_1e-9_per_cm_per_sr": null, "lines": [{"frequency_cm-1": 62, "symmetry": "Bg", "kinetic_energy_and_motion": "Sr 72%, Se 16%"}, {"frequency_cm-1": 63, "symmetry": "Ag", "kinetic_energy_and_motion": "Sr 68%"}, {"frequency_cm-1": 82, "symmetry": "Bg", "kinetic_energy_and_motion": "Cl 35%, O 33%, Se 22%"}, {"frequency_cm-1": 85, "symmetry": "Ag", "kinetic_energy_and_motion": "Sr 45%, O 22%, Se 19%"}, {"frequency_cm-1": 94, "symmetry": "Bg", "kinetic_energy_and_motion": "Sr 34%, Cl 27%, O 23%"}, {"frequency_cm-1": 96, "symmetry": "Ag", "kinetic_energy_and_motion": "Sr 75%, Se 16%"}, {"frequency_cm-1": 105, "symmetry": "Bg", "kinetic_energy_and_motion": "Sr 44%, Se 27%, O 23%"}, {"frequency_cm-1": 107, "symmetry": "Ag", "kinetic_energy_and_motion": "Cl 66%, O 21%"}, {"frequency_cm-1": 119, "symmetry": "Ag", "kinetic_energy_and_motion": "Se 41%, O 28%, Sr 19%; shifts SeO₃ groups"}, {"frequency_cm-1": 126, "symmetry": "Bg", "kinetic_energy_and_motion": "Se 43%, O 29%; shifts SeO₃ groups"}, {"frequency_cm-1": 137, "symmetry": "Ag", "kinetic_energy_and_motion": "Sr 35%, Se 34%, O 28%"}, {"frequency_cm-1": 142, "symmetry": "Ag", "kinetic_energy_and_motion": "Se 37%, Sr 33%, O 23%"}, {"frequency_cm-1": 149, "symmetry": "Bg", "kinetic_energy_and_motion": "Se 32%, Cl 30%, Sr 24%"}, {"frequency_cm-1": 163, "symmetry": "Bg", "kinetic_energy_and_motion": "Sr 39%, Cl 30%, Se 18%"}, {"frequency_cm-1": 173, "symmetry": "Ag", "kinetic_energy_and_motion": "Cl 86%"}, {"frequency_cm-1": 184, "symmetry": "Bg", "kinetic_energy_and_motion": "Cl 64%, O 17%"}, {"frequency_cm-1": 190, "symmetry": "Ag", "kinetic_energy_and_motion": "Cl 49%, Se 34%, O 16%"}, {"frequency_cm-1": 199, "symmetry": "Ag", "kinetic_energy_and_motion": "O 47%, Cl 36%"}, {"frequency_cm-1": 201, "symmetry": "Bg", "kinetic_energy_and_motion": "Cl 59%, Sr 26%"}, {"frequency_cm-1": 202, "symmetry": "Bg", "kinetic_energy_and_motion": "O 52%, Sr 19%"}, {"frequency_cm-1": 235, "symmetry": "Ag", "kinetic_energy_and_motion": "O 88%; turns SeO₃ groups"}, {"frequency_cm-1": 245, "symmetry": "Bg", "kinetic_energy_and_motion": "O 86%; turns SeO₃ groups"}, {"frequency_cm-1": 267, "symmetry": "Ag", "kinetic_energy_and_motion": "O 75%; turns SeO₃ groups"}, {"frequency_cm-1": 272, "symmetry": "Bg", "kinetic_energy_and_motion": "O 71%; turns SeO₃ groups"}, {"frequency_cm-1": 397, "symmetry": "Ag", "kinetic_energy_and_motion": "O 90%; bends SeO₃ groups"}, {"frequency_cm-1": 399, "symmetry": "Bg", "kinetic_energy_and_motion": "O 91%; bends SeO₃ groups"}, {"frequency_cm-1": 404, "symmetry": "Ag", "kinetic_energy_and_motion": "O 93%; bends SeO₃ groups"}, {"frequency_cm-1": 415, "symmetry": "Bg", "kinetic_energy_and_motion": "O 92%; bends SeO₃ groups"}, {"frequency_cm-1": 504, "symmetry": "Ag", "kinetic_energy_and_motion": "O 84%, Se 16%; bends SeO₃ groups"}, {"frequency_cm-1": 514, "symmetry": "Bg", "kinetic_energy_and_motion": "O 85%; bends SeO₃ groups"}, {"frequency_cm-1": 671, "symmetry": "Ag", "kinetic_energy_and_motion": "O 83%, Se 17%; stretches Se–O antisymmetrically"}, {"frequency_cm-1": 674, "symmetry": "Bg", "kinetic_energy_and_motion": "O 83%, Se 17%; stretches Se–O antisymmetrically"}, {"frequency_cm-1": 748, "symmetry": "Ag", "kinetic_energy_and_motion": "O 84%, Se 16%; stretches Se–O antisymmetrically"}, {"frequency_cm-1": 763, "symmetry": "Bg", "kinetic_energy_and_motion": "O 86%; stretches Se–O"}, {"frequency_cm-1": 832, "symmetry": "Ag", "kinetic_energy_and_motion": "O 88%; stretches Se–O"}, {"frequency_cm-1": 836, "symmetry": "Bg", "kinetic_energy_and_motion": "O 87%; stretches Se–O"}], "optical_modes_by_where_symmetry_allows_them": {"Raman": "18Ag + 18Bg", "infrared": "20Au + 19Bu"}}, "ground_state": {"method": "r²SCAN+U", "program": "dft", "energy_above_hull_meV_per_atom": 0, "magnetic_order": "antiferromagnetic"}, "notes_on_the_results": {"notes": ["The run for the Raman lines' strengths gave no result.", "A separate calculation of its harmonic spectrum, by frozen waves, found no imaginary mode at its own wavevectors."]}, "run_times": {"this_property": ["r²SCAN+U finite-difference Γ-point phonons with their ground state (52 atoms, 12 k-points, spin-polarised): 34 min on 16 vCPUs (Intel Xeon).", "PBEsol single point (52 atoms, 12 k-points, spin-polarised): 11 s on 16 vCPUs (Intel Xeon).", "PBEsol DFPT Raman tensors and χ⁽²⁾ with their ground state, stopped by an error (52 atoms, 24 k-points, spin-polarised): 59 min on 16 vCPUs (Intel Xeon).", "Together these used 25 vCPU-hours."]}}